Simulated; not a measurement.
{"formula": "TaCoIrZn", "space_group": "F-43m", "property": "Bader charges", "method": {"name": "r²SCAN, with Bader's analysis of the density", "program": "our DFT code", "known_error": "In our tests on over 100 crystals, our DFT code's and VASP's mean charges of an element differed by 0.01 e in the median, and by about 0.3 e at most, in perchlorates, where our DFT code's match a calculation with all the electrons."}, "notes": ["A Bader charge is not an oxidation state: in a salt it's usually smaller, and in an alloy it also counts how the atoms share the space.", "Our own script averages the atoms' charges, and gives any maximum of the density on a bond between two like atoms of a non-metal or metalloid to those atoms.", "Electrons between the atoms, as in an electride, count as an atom's unless the density has a maximum there.", "The values leave out spin–orbit coupling.", "The remaining notes are on the crystal's structure and ground state.", "r²SCAN can give a metal moments that are too large, or that the real one lacks, and can choose the wrong order."], "caution": "The crystal's structure or ground state is in some doubt; see the notes after the results.", "values": {"mean_charges_e": {"Ta": 1.45, "Co": -0.16, "Ir": -1.61, "Zn": 0.32}, "mean_basin_volumes_Å3": {"Ta": 12.7, "Co": 12.3, "Ir": 20.3, "Zn": 11.0}}, "structure": {"cell": {"a": 6.087}, "sites": [["Ta", "4a", 0, 0, 0], ["Co", "4c", 0.25, 0.25, 0.25], ["Ir", "4d", 0.75, 0.75, 0.75], ["Zn", "4b", 0.5, 0.5, 0.5]], "relaxed_in": "r²SCAN", "starting_structure": "a calculated one from the Open Quantum Materials Database"}, "ground_state": {"method": "r²SCAN", "program": "our DFT code", "energy_above_hull_meV_per_atom": 0, "magnetic_order": "antiferromagnetic"}, "notes_on_the_results": {"notes": ["The remaining notes are on the crystal's structure and ground state.", "In its magnetic order, a distortion strains the crystal by up to 0.3%, which is averaged out in the structure that is given."]}, "run_times": {"this_property": ["Our DFT code, r²SCAN single point with Bader charges (8 atoms, 768 k-points, spin-polarised): 2.2 min on 4 vCPUs (AMD EPYC)."]}}